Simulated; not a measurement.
{"formula": "Y6MoO12", "space_group": "R-3", "property": "vacancy", "of": {"defect": "Mo vacancy", "charge": 0}, "method": {"name": "r²SCAN supercell, relaxed in a fixed cell", "program": "dft", "known_error": "In 25 pure metals the vacancy's energy was 0.3 eV from the measured one on average and up to 1.1 eV off, and five vacancies other than O's in compounds with a gap were 0.2 to 1.1 eV too low; no alloy or metallic compound was checked, and of magnetic compounds only two oxides, whose O vacancies were 0.3 and 0.9 eV too high."}, "notes": ["It is in a supercell of 114 atoms that repeats every 11.7 Å.", "In the compound the chemical potential of Mo is at most its element's, and wherever it is lower, the vacancy costs less by as much.", "Only the neutral defect was calculated, though in a crystal with a gap a charged one may cost less.", "The remaining notes are on the crystal's structure and ground state.", "The gap in r²SCAN is typically 20 to 30% too narrow, by our tests."], "structure": {"cell": {"a": 9.75, "c": 9.326}, "sites": [["Y", "18f", 0.0424, 0.2551, 0.6439], ["Mo", "3a", 0, 0, 0], ["O", "18f", 0.032, 0.2235, 0.4003], ["O", "18f", 0.038, 0.1828, 0.8879]], "relaxed_in": "r²SCAN", "starting_structure": "a calculated one from the Materials Cloud three-dimensional crystals database, as copied in the data set Massive Atomic Diversity"}, "values": {"formation_energy_with_its_atom_put_in_its_element_eV": 14.62, "the_same_with_no_atom_moved_eV": 18.3, "element_as": "bcc Mo (space group Im-3m)", "change_of_net_moment_muB": 0.0}, "ground_state": {"method": "r²SCAN", "program": "dft", "energy_above_hull_meV_per_atom": 0, "magnetic_order": "none"}, "notes_on_the_results": {"notes": ["Relaxing moves the nearest atoms: 6 O by between 0.25 Å inwards and 0.59 Å outwards. That counts only the distance from the site, and the whole move is up to 1.87 Å. The distances that shorten by 0.4 Å or more, to under 3.6 Å, are 2 O–Y from 2.67 to 2.24 Å, 1 O–Y from 4.07 to 2.54 Å, 1 O–O from 2.82 to 1.33 Å, 1 O–O from 2.65 to 1.34 Å, 2 O–Y from 4.02 to 3.22 Å, 2 O–Y from 4.11 to 3.35 Å and 14 more, which may include new bonds.", "Some of its spins oppose each other, with up to 0.3 μB on one atom. The crystal's gap in r²SCAN is 2.63 eV, and the vacancy leaves 4.0 electrons in it, about 0.4 eV above the valence band, and 2.0 empty states in it, about 1.7 eV above the valence band. Further filled levels lie up to about 0.3 eV above the valence band.", "A learned potential (PET-OMat) gave DFT its first guess. It also pushed the atoms around this vacancy to look for other minima, and the lowest that it reached in that way led DFT to a higher form. Five further starting structures for DFT had a new bond or two between the vacancy's anions. One of those gave the lowest form, though those anions moved apart again. Also relaxed: the same site from a pushed guess, 0.08 eV higher (its largest move is O's 1.82 Å, its shortest new contact is O–O at 1.34 Å and its highest filled level lies about 0.4 eV above the valence band); the same site from a starting structure with bonded anions, 0.21 eV higher (its largest move is O's 1.09 Å, its shortest new contact is O–O at 1.34 Å and its highest filled level lies about 0.7 eV above the valence band); the same site from a starting structure with bonded anions, 0.30 eV higher (its largest move is O's 1.15 Å, its shortest new contact is O–O at 1.34 Å and its highest filled level lies about 0.7 eV above the valence band); the same site from a starting structure with bonded anions, 0.35 eV higher; the same site from a starting structure with bonded anions, 1.59 eV higher; the same site from the undistorted crystal, 1.79 eV higher."]}, "run_times": {"this_property": ["The learned potential PET-OMat, relaxations of a supercell with a vacancy (113 atoms, 1 defect position): 59 s on 16 vCPUs (Intel Xeon).", "r²SCAN relaxation in a fixed cell, 14 runs (4 k-points): from 56 s (114 atoms, 6 steps) to 4.4 min (113 atoms, 25 steps) on 16 vCPUs (AMD EPYC), summing to 30 min.", "r²SCAN single point, 23 runs (113 atoms, spin-polarised): from 36 s (4 k-points) to 3.3 min (12 k-points) on 16 vCPUs (AMD EPYC), summing to 29 min.", "r²SCAN single point, 2 runs (19 atoms): 9 s (24 k-points) and 18 s (72 k-points) on 4 vCPUs (Intel Xeon).", "Together these used 16 vCPU-hours.", "Its runs, timed or not, include those on the perfect crystal, but not any shared ones behind its element's energy."]}}